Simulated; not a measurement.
{"formula": "Ba4SrMo3O12", "space_group": "Immm", "property": "refractive index and optical absorption", "method": {"name": "r²SCAN+U by independent particles, moved to HSE06's gap, without excitons, local fields, phonons or spin–orbit coupling", "program": "dft", "known_error": "We have no test on magnets, and in our tests on 54 other crystals with direct gaps over 1.2 eV, it missed the refractive index measured below the gap by 3% on average."}, "notes": ["In a magnet one shift for all transitions is crude, and those within an ion's own shell, which colour many such crystals, are missing.", "The onsets share the error of HSE06's gap. In our one test on a magnet of a 4d or 5d metal HSE06's gap was about 2 eV wider than the measured one, and in 44 magnetic insulators of 3d metals it missed by 0.7 eV on average.", "The remaining notes are on the crystal's structure and ground state.", "The gap in r²SCAN+U may be too narrow, but a U on Mo or W can also open a gap in a crystal that is really a metal.", "r²SCAN+U can choose the wrong magnetic order, or give one to a crystal that really has none.", "With a U, an order of the d orbitals can distort a crystal far more than it really does."], "caution": "Some of these results are doubtful; see the notes after them.", "values": {"refractive_index_at_long_wavelengths": 2.41, "electronic_permittivity": 5.82, "refractive_index_at_589_nm": 2.39, "refractive_index_at_589_nm_by_polarisation": {"along a": 2.16, "along b": 2.28, "along c": 2.7}, "birefringence_at_long_wavelengths": 0.031, "birefringence_at_589_nm": 0.534, "abbe_number": null, "onset_of_direct_absorption_at_1_per_μm_eV": 1.58, "onset_above_band_gap_eV": 0.8, "onset_of_direct_absorption_at_10_per_μm_eV": 1.75, "direct_absorption_at_589_nm_per_μm": 9.8, "efficiency_of_an_ideal_solar_cell_0.5_μm_thick_by_direct_absorption_percent": 14.1}, "structure": {"cell": {"a": 8.321, "b": 8.398, "c": 8.429}, "sites": [["Ba", "8k", 0.25, 0.25, 0.25], ["Sr", "2a", 0, 0, 0], ["Mo", "2b", 0, 0.5, 0.5], ["Mo", "2c", 0.5, 0.5, 0], ["Mo", "2d", 0.5, 0, 0.5], ["O", "4e", 0.2781, 0, 0], ["O", "4f", 0.248, 0.5, 0], ["O", "4g", 0, 0.2792, 0], ["O", "4h", 0, 0.2568, 0.5], ["O", "4i", 0, 0, 0.271], ["O", "4j", 0.5, 0, 0.2515]], "relaxed_in": "r²SCAN+U (U = 2.7 eV on Mo)", "starting_structure": "a calculated one from the Alexandria database"}, "ground_state": {"method": "r²SCAN+U", "program": "dft", "energy_above_hull_meV_per_atom": 53, "magnetic_order": "antiferromagnetic"}, "notes_on_the_results": {"notes": ["Every transition is moved up by 0.12 eV, which makes the least direct gap 0.99 eV, as in HSE06. The band gap in HSE06 is 0.78 eV, and without phonons nothing is absorbed between the two. The calculated cell, of 40 atoms, is nearly 8 copies of a smaller one, whose bands it folds together, so the least direct gap here may be an indirect gap of that smaller cell.", "The transition across r²SCAN+U's least direct gap is forbidden or nearly so: its Kane energy 2|p|²/m is under 0.01 eV. The first transition at that point whose mean Kane energy is 1 eV or more lies 2.55 eV higher.", "Direct absorption that is under 1 per μm, but can still matter in a thick piece, begins at the least direct gap of 0.99 eV.", "Some polarisation reaches 1 per μm at 1.15 eV, but from 1.40 to 1.56 eV none does, and only at 1.78 eV do they all. By axis, it is first reached at 1.15 eV along a, 1.57 eV along b and 1.69 eV along c. In between, the strongest absorption falls back to 0.50 per μm, at 1.56 eV.", "Up to 8 eV, the mean ε₂, smoothed by 0.1 eV, has 5 peaks, of which the lowest in energy and the most prominent are 3.6 at 1.9 eV, 4.9 at 4.6 eV, 5.0 at 5.6 eV and 5.0 at 7.5 eV.", "Light of 589 nm lies above the direct gap, so the index there is the real part of a complex one, which we haven't tested and which can change fast with the wavelength. The mean index doesn't rise from 656 nm to 486, where it is 2.63 and 2.22, so it has no Abbe number.", "Sunlight (AM1.5G) offers 55.6 mA/cm² above the band gap of 0.78 eV, of which a film 500 nm thick on a mirror, with no reflection at its front, absorbs 31.7 by direct transitions. With only the radiative loss of a perfect absorber with that gap, a film's efficiency would be 14.1%.", "A weaker band lies below the main absorption, and the onset at 1 per μm may be either's.", "HSE06 can hold up moments and open a false gap in a compound of a 4d or 5d metal that is really a metal, as many ruthenates and molybdates are.", "The remaining notes are on the crystal's structure and ground state.", "The crystal's structure is within 0.1 Å of space group I4/mmm.", "The crystal's relaxation began in space group Im-3m with 20 atoms in the primitive cell, and didn't keep that symmetry."]}, "run_times": {"this_property": ["HSE06 single point with band energies, 2 runs (40 atoms, 3×3×3 k-mesh, bands at 8 k-points, spin-polarised): 66 s to 3.0 min each on 32 vCPUs.", "PBEsol+U single point, 2 runs (40 atoms, 4 k-points, spin-polarised): 27 to 28 s each on 4 vCPUs (Intel Xeon).", "PBEsol+U search for the lowest filling of the orbitals (40 atoms, 4 k-points, spin-polarised, light settings): 4.3 min on 4 vCPUs (Intel Xeon).", "r²SCAN+U single point with independent-particle optics (40 atoms, 96 k-points, 48-point k-mesh for the optics, 368 bands, k·p interpolation between the k-points, spin-polarised): 5.3 min on 16 vCPUs (Intel Xeon).", "r²SCAN+U single point with independent-particle optics (40 atoms, 96 k-points, 1 k-point for the optics, 132 empty bands, spin-polarised): 1.8 min on 16 vCPUs (Intel Xeon).", "Together these used 4.4 vCPU-hours."]}}